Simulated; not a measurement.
{"fragment": "MoF5", "formula": "MoF5", "covered_by": "N(CH3)2*, 4 in the cell, or 3.2 a nm²", "face": "tetragonal MoSi₂(112)", "about": "Part of a network of reactions for the thermal atomic layer deposition of MoSi2 on itself. The slab was cut from the crystal at rev-vdW-DF2's lattice (a = 3.215, c = 7.867 Å), and is 8.3 Å thick, with its lowest 57% of atoms held and Si outermost. In rev-vdW-DF2 it had the lowest surface energy of 19 endings of 9 low-index faces that aren't polar, each in its smallest cell, at chemical potentials midway between those of the film's equilibria with its two neighbouring solids. In rev-vdW-DF2's tests of this slab with Cl, CO and an adatom, a finer k-mesh than the energies' moved an energy of adsorption by up to 0.02 eV (1.8%), a wider cell (where the site was the same) by 0.03 eV (2.3%), and more held layers by 0.09 eV (7.4%), where the percentages are of those energies' mean size. Its outer atoms shift off their symmetric places, in patterns that lie within 0.02 eV a cell of one another. The film is taken to be this form of the crystal, though it may grow in another, or be amorphous.", "method": "Plane-wave PAW DFT in our DFT code. rev-vdW-DF2 made the structures and vibrations, from starts that learned potentials proposed, and r²SCAN+rVV10, optB88-vdW and RPBE are single points on those structures. optB88-vdW is close kin to rev-vdW-DF2, so their agreement shows little. RPBE has no dispersion, so it binds large fragments too weakly, to the slab and to each other. A star marks what is adsorbed. Energies are electronic, with no zero-point energy unless they say so. PET-MAD ran with D3 dispersion. The slab is Mo24Si60, with its lowest 48 atoms held, in a cell of 1.24 nm² by 27.5 Å, with a dipole correction. Its k-mesh is 2×2 shifted for structures and 3×3 for energies, which are extrapolated from a Gaussian smearing of 0.2 eV. Each energy had a search for lower electronic states. rev-vdW-DF2's also tested for a magnet, and the other methods have spin only where it found one. In a bond or a structure the slab's atoms are marked (s) and the layer's (l), and z is from the slab's highest atom under the layer alone. Atoms count as bonded within 1.22 times the sum of their covalent radii plus 0.1 Å, and hollows of different stacking aren't told apart. Wavenumbers are with the slab held still, so by the reduced mass the stretch of a bond to one of its atoms is too low, by up to about half where that atom is much the lighter. The layer is held still too, so the stretch of a heavy atom's bond to one of its light atoms can be several times too low. The layer's copies are spectators, and whatever the equation names is added to them. Every structure has that same count, which stay whole on the slab but are arranged anew, and its energy is taken against the layer alone, as its own search arranged it, which needn't be the lowest way. What is added can squeeze the spectators into the rest of a small cell, which can cost more than on a wide face at this coverage. Only a metal atom that is added, bare or in a complex, may bond to spectators, and not if one of its ligands is their like. Any other bond to one counts as another species, and so as another step. Whether such a layer would form, or last at a process's temperature, isn't tested here.", "the_layer_alone_in_rev-vdW-DF2": {"copies_by_their_bonds": {"N to 1 Si": 4}}, "known_errors": ["Against 9 binding energies of H, O and small molecules on Ru, Rh and Ir, derived from measurements, the mean absolute error was 0.33 eV (29% of the mean size) in rev-vdW-DF2, 0.49 (43%) in r²SCAN+rVV10, 0.33 (29%) in optB88-vdW and 0.29 (25%) in RPBE. In rev-vdW-DF2, all of them were too strong. RPBE's error is mostly that of NH₃ and two alkanes, which it binds too weakly or not at all. In rev-vdW-DF2, 7 differences between them of over 0.2 eV (0.61 on average) were 25% off, and 100% had the right sign. So rev-vdW-DF2 missed our pass mark (0.2 eV and 25%, with differences under 50% off and 85% right in sign). Trends between faces are barely tested. No measured case had a halogen, a precursor or a large ligand, or was on Mo or a compound.", "In all 26 whole reactions that were checked against tabulated enthalpies (of metal halides, carbonyls and RuO₄), all four methods put the way from the gaseous precursor to the film too far uphill, by a mean 1.6 to 1.9 eV a molecule (47% to 57% of the mean size). Their spread doesn't show this error, and how it's shared among the steps is unknown.", "That check is of clean faces. Among spectators only two values were checked, water's binding among O on Ru and CO's barrier to burning among O on Rh (with 0.44 of a layer, against the measured 0.5), and the mean absolute error was 0.18 eV (20% of the mean size) in rev-vdW-DF2, 0.33 (37%) in r²SCAN+rVV10, 0.18 (21%) in optB88-vdW and 0.27 (30%) in RPBE. These are too few for a pass.", "A lower arrangement may exist. A fragment that is no step's reactant has seldom had such a start.", "Of 161 random states and tops on covered faces, a search twice as long from another seed found one lower by over 0.1 eV for 29 (18%), by 1.12 eV at most, and only a higher one for 25. It found one for 1 of the 2 that had none.", "In 14 random cases with no spin in the narrower cells, VASP's r²SCAN+rVV10 gave the saddles' heights over their two ends within 0.008 eV of this program's on average (1.0% of their mean size), and 0.04 eV at worst."], "search": "The learned potential PET-MAD relaxed 56 starts, and then 32 changes to the lowest. The starts brought the free molecule down onto the layer or into a hole in it, or took its poses from the clean face, so a lower form may lie behind a barrier. Some were set aside, as it broke up (9 starts). Another learned potential relaxed the lowest again. DFT relaxed 6 of the proposed structures.", "reaction": "MoF5(g) → MoF5*", "its_energy_eV": {"covered": {"rev-vdW-DF2": -2.7, "r²SCAN+rVV10": -3.32, "optB88-vdW": -2.91, "RPBE": -1.25, "range": "2.07 eV, 81% of their mean size (0.62 eV without RPBE)", "signs": "agree"}, "clean": {"rev-vdW-DF2": -2.75, "r²SCAN+rVV10": -3.41, "optB88-vdW": -2.87, "RPBE": -1.73}}, "rise_from_the_clean_face_eV": {"rev-vdW-DF2": 0.05, "r²SCAN+rVV10": 0.09, "optB88-vdW": -0.04, "RPBE": 0.48, "range": "0.52 eV, 315% of their mean size (0.13 eV without RPBE)", "signs": "differ"}, "entrance": "PET-MAD pressed the molecule through the layer onto the slab and lifted it off in several ways, and DFT relaxed only the highest point of the lowest one or two, with the height of its centre held and springs that keep its bonds from stretching far, which can raise it. A point whose layer then moved by over 0.8 Å is passed over, so the easiest way in may be lower. It lay 5.6 Å from the slab, and at -0.51 eV against the free molecule in rev-vdW-DF2. So no clear barrier over the gas was seen, but the potential may hide one further in. The layer moved by up to 0.5 Å in that relaxation, so a point further in may lie higher.", "in_rev-vdW-DF2": {"bonded": "Mo to 1 Mo and 2 Si; F to 1 Si (×3)", "bonded_on_the_clean_face": "Mo to 1 Mo and 2 Si; F to 1 Si (×3)", "bonds_to_the_slab_Å": {"Mo1–Mo(s)": [2.8], "Mo1–Si(s)": [2.87, 2.98], "F2–Si(s)": [1.77], "F3–Si(s)": [1.83], "F6–Si(s)": [1.75]}, "own_bonds_Å": {"Mo1–F2": 2.26, "Mo1–F3": 2.11, "Mo1–F4": 1.91, "Mo1–F5": 1.89, "Mo1–F6": 2.18}, "bader_charge_e": -1.94, "bader_charges_e": {"Mo1": 1.81, "F2": -0.85, "F3": -0.82, "F4": -0.61, "F5": -0.64, "F6": -0.83}, "work_function_eV": {"the_layer_alone": 3.81, "with_it": 4.41}, "moment_of_the_cell_μB": 1.89, "to_the_nearest_spectators_Å": ["F5–H(l) 2.36", "F5–H(l) 2.51", "F6–H(l) 2.55"], "structure_Å": "Mo1 0.00 0.00 1.53; F2 1.79 -1.35 1.23; F3 1.60 1.38 1.59; F4 0.46 -0.75 3.23; F5 -1.41 1.13 2.10; F6 -1.52 -1.56 1.57; Mo(s) 0.04 -0.07 -1.27; Si(s) 2.05 1.32 -0.18; Si(s) -1.61 -1.66 -0.17; Si(s) 2.38 -1.08 -0.42; H(l) -0.92 3.21 3.07; H(l) -3.31 2.51 2.98; H(l) -3.32 -3.34 1.90"}, "doubts": ["Some of these results are doubtful; see the notes after them."], "notes_on_the_results": {"doubts": ["In rev-vdW-DF2 1 of 6 starts of MoF5* didn't stay as they were. The lowest of those became MoF4* + F*, 0.19 eV below the given state, which may be short-lived.", "On PET-MAD 9 of 56 starts of MoF5* broke up, so it may split where it reaches the slab, as most of those starts put it in a ready hole in the layer. Its state is only the lowest that stayed whole."]}, "run_times": ["a search for a fragment's layers with the learned potential PET-MAD (165 atoms): 3,953 s on 16 vCPUs (AMD EPYC).", "anneals by molecular dynamics, and relaxations with a learned potential, and not DFT (120 atoms): 122 s on one shared H100.", "relaxations with a learned potential, and not DFT, 2 runs (120 to 126 atoms): 2 to 3 s each on one shared H100.", "rev-vdW-DF2 relaxation of a slab in our DFT code, 11 runs (120 to 126 atoms): 144 to 1,483 s each on 16 vCPUs (AMD EPYC, Intel Xeon).", "rev-vdW-DF2 single point on a slab in our DFT code, with a search for lower electronic states, 5 runs (120 atoms): 22 to 1,082 s each on 16 vCPUs (AMD EPYC, Intel Xeon).", "a search for a fragment's poses with the learned potential PET-MAD (90 atoms): 601 s on 16 vCPUs (AMD EPYC).", "a search for a fragment's poses among spectators with the learned potential PET-MAD (126 atoms): 1,736 s on 16 vCPUs (Intel Xeon).", "r²SCAN+rVV10 single point on a slab in our DFT code, with a search for lower electronic states, 2 runs (120 atoms): 139 to 159 s each on 16 vCPUs (AMD EPYC).", "optB88-vdW single point on a slab in our DFT code, with a search for lower electronic states, 2 runs (120 atoms): 48 to 51 s each on 16 vCPUs (AMD EPYC, Intel Xeon).", "RPBE single point on a slab in our DFT code, with a search for lower electronic states, 2 runs (120 atoms): 129 to 140 s each on 16 vCPUs (Intel Xeon).", "rev-vdW-DF2 single point on a slab in our DFT code, with a search for lower electronic states, 2 runs (126 atoms): 174 to 180 s each on 32 vCPUs (AMD EPYC).", "rev-vdW-DF2 force constants of an adsorbate by finite differences in our DFT code (126 atoms): 1,110 s on 16 vCPUs (AMD EPYC).", "r²SCAN+rVV10 single point on a slab in our DFT code, with a search for lower electronic states, 2 runs (126 atoms): 218 to 573 s each on 32 vCPUs (AMD EPYC, Intel Xeon).", "optB88-vdW single point on a slab in our DFT code, with a search for lower electronic states, 2 runs (126 atoms): 129 to 130 s each on 32 vCPUs (AMD EPYC).", "RPBE single point on a slab in our DFT code, with a search for lower electronic states, 2 runs (126 atoms): 89 to 114 s each on 32 vCPUs (AMD EPYC).", "rev-vdW-DF2 relaxation with a molecule's height held in our DFT code, with the learned potential PET-MAD choosing the steps, 2 runs (126 atoms): 342 to 1,366 s each on 16 vCPUs (AMD EPYC, Intel Xeon)."]}